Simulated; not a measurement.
{"formula": "TbMnO3", "space_group": "Pnma", "property": "relaxed structure and ground state", "method": {"name": "r²SCANh", "program": "our DFT code", "in_general": "The crystal is relaxed with density functional theory in our DFT code, a plane-wave PAW code, using r²SCANh, a hybrid of r²SCAN with a tenth of exact exchange, with spin. DFT starts from a learned potential's guess (PET-MAD or PET-OMat) where that lies near the starting structure, and from the starting structure too where the guess goes far. A few collinear magnetic orders are tried wherever a moment survives, and the relaxation keeps the starting symmetry unless such an order lowers it. All this is at 0 K, for perfectly ordered crystals, without zero-point energy, spin–orbit coupling, a Hubbard U or long-range dispersion forces. Here r²SCAN relaxes each crystal first and searches its magnetic orders. r²SCANh then relaxes it again on a coarser k-mesh, and its energy is corrected to the usual mesh by the change that r²SCAN shows between the two. That leaves an error of about 2 meV per atom in an insulator, and up to 20 in a metal. Where both functionals give a crystal no moments and a gap of over 0.15 eV, and r²SCAN shows that the coarser mesh displaces its structure, that is corrected in the same way.", "caveats": ["Holding 4f in the core can leave false steps in formation energy against La and Lu, which keep it in the valence. We haven't measured them in r²SCANh. A frozen 4f shell overstates the lanthanides' contraction. In our r²SCAN tests against measured cells, insulators' volumes were typically 2% too large with Pr or Nd and 1 to 2% too small with Dy to Tm, against 0.5% too large with Y, La or Lu.", "Tb's filled 4f level can really lie above the anions' bands, and narrow the gap greatly. Tb₂O₃'s measured optical gap is 3.8 eV (quoted by Gillen et al., arXiv:1208.0503), while in our test HSE06 gave 5.1 with that shell frozen.", "Our PAW files hold the 4f electrons of Tb in the core, as those of a trivalent ion, so its 4f moments and levels are left out unless a method treats that shell by name."]}, "notes": ["Tb is calculated as trivalent, with its 4f electrons held in the core, so their moment and levels are left out. Its PAW file is pslibrary's, regenerated by Quantum ESPRESSO 7.5's atomic code with an added f projector that was set by agreement with VASP."], "structure": {"cell": {"a": 5.845, "b": 7.35, "c": 5.268}, "sites": [["Tb", "4c", 0.0845, 0.25, 0.4821], ["Mn", "4a", 0, 0, 0], ["O", "4c", 0.4657, 0.25, 0.6094], ["O", "8d", 0.1725, 0.5528, 0.704]], "relaxed_in": "r²SCANh", "starting_structure": "a measured one from the Crystallography Open Database", "before_relaxation": {"space_group": "Pnma", "cell": {"a": 5.856, "b": 7.401, "c": 5.302}, "sites": [["Tb", "4c", 0.081, 0.25, 0.4836], ["Mn", "4a", 0, 0, 0], ["O", "4c", 0.4694, 0.25, 0.6083], ["O", "8d", 0.1733, 0.5523, 0.7085]]}}, "values": {"volume_Å3_per_atom": 11.32, "density_g_per_cm3": 7.68, "formation_energy_eV_per_atom": -3.06, "band_gap_eV": 2.18, "least_direct_gap_eV": 2.37, "magnetic_order_without_4f_moments": "antiferromagnetic", "net_spin_moment_without_4f_moments_μB_per_formula_unit": 0.0, "largest_atomic_spin_moment_without_4f_moments_μB": 3.27}, "measured": ["Measured at an unlisted temperature: a = 5.856 Å, b = 7.401 Å and c = 5.302 Å (Blasco et al., Physical Review B 62, 5609, 2000; COD 1525688). The relaxed volume is 1.5% smaller. In the measured cell, the relaxed fractional coordinates put every atom within 0.03 Å of its measured place."], "notes_on_the_results": {"notes": ["Relaxed TbMnO₃: space group Pnma, 20 atoms in the primitive cell, 11.32 Å³ per atom, 7.68 g/cm³", "Neighbours: Tb has 8 O at 2.26 to 2.57 Å [1 more O at 3.19 Å]. Mn has 6 O (2 at 1.90, 2 at 1.94 and 2 at 2.23 Å) [MnO₆ octahedron, uneven bonds, angles 86 to 94°]. O1 has 2 Mn at 1.94 Å (143° apart) and 2 Tb at 2.26 and 2.33 Å. O2 has 2 Mn at 1.90 and 2.23 Å and 3 Tb (1 at 2.31, 1 at 2.50 and 1 at 2.57 Å). The shortest Tb–Mn distance is 3.05 Å, Mn–Mn 3.68 Å and Tb–Tb 3.81 Å.", "Formation energy: −3.060 eV per atom, from hcp Tb (space group P6_3/mmc, with weak ferromagnetic 5d moments in r²SCANh), antiferromagnetic δ-Mn (space group Im-3m, not its usual form) and O₂ molecules.", "Holding 4f in the core can leave false steps in formation energy against La and Lu, which keep it in the valence. We haven't measured them in r²SCANh. A frozen 4f shell overstates the lanthanides' contraction. In our r²SCAN tests against measured cells, insulators' volumes were typically 2% too large with Pr or Nd and 1 to 2% too small with Dy to Tm, against 0.5% too large with Y, La or Lu. Tb's filled 4f level can really lie above the anions' bands, and narrow the gap greatly. Tb₂O₃'s measured optical gap is 3.8 eV (quoted by Gillen et al., arXiv:1208.0503), while in our test HSE06 gave 5.1 with that shell frozen.", "Magnetism: antiferromagnetic, with no net moment. Spins are opposed in all of the Mn–Mn pairs at 3.68 Å and in none at 3.93 Å. The spins form alternating (010) layers, 3.7 Å apart. The pairs that O bridges at over 140° are Mn–O–Mn at 3.68 Å (143°), all opposed; and Mn–O–Mn at 3.93 Å (145°), all parallel. The moments within atomic spheres, whose radii are about 0.4 of each atom's shortest bond and so grow with it, are Mn ±3.27, O2 ±0.06 μB. Tb's 4f moment is left out, since its 4f electrons are held in the core. r²SCAN searched the magnetic orders from 17 collinear starts, and its best with opposed spins was then relaxed in r²SCANh, as were parallel spins. In r²SCANh it lies 3.5 meV per Mn below them. In r²SCAN itself, the best order with opposed spins lies 6.3 meV per Mn below parallel spins.", "r²SCAN had relaxed the crystal to 11.34 Å³ per atom.", "Band gap (r²SCANh): 2.18 eV, indirect, from a point near k = (0, 0.5, 0.33) to Γ. The least direct gap is 2.37 eV, at a point near k = (0, 0, 0.22). On this structure r²SCAN's gap is 1.03 eV, and its least direct gap is 1.25 eV. Here k is in the reciprocal axes of the conventional cell."]}, "run_times": {"this_calculation": ["Our DFT code, r²SCAN single point, 6 runs (20 atoms, spin-polarised): from 18 s (32 k-points) to 64 s (64 k-points, light settings) on 4 vCPUs, summing to 4.1 min.", "Our DFT code, r²SCAN single point, 23 runs (spin-polarised): from 6 s (20 atoms, 72 k-points, light settings) to 72 s (40 atoms, 96 k-points) on 16 vCPUs, summing to 7.9 min.", "Our DFT code, r²SCAN relaxation, 4 runs (spin-polarised): from 61 s (20 atoms, 90 k-points, 7 steps) to 3.7 min (40 atoms, 48 k-points, 11 steps) on 16 vCPUs (AMD EPYC), summing to 8.8 min.", "Our DFT code, r²SCANh single point, 4 runs (20 atoms, 32 k-points, spin-polarised): 1.7 to 3.0 min each on 16 vCPUs, summing to 9.2 min.", "Our DFT code, PBEsol+U single point, 4 runs (20 atoms, 18 k-points, spin-polarised): 12 to 19 s each on 4 vCPUs, summing to 58 s.", "Our DFT code, PBEsol+U search for the lowest filling of the orbitals, 2 runs (20 atoms, 18 k-points, spin-polarised, light settings): 9 to 24 s each on 4 vCPUs.", "Our DFT code, r²SCANh relaxation, 2 runs (20 atoms, 32 k-points, spin-polarised): 10 min (6 steps) and 13 min (5 steps) on 16 vCPUs (Intel Xeon).", "Our DFT code, r²SCAN single point with band energies, 3 runs (20 atoms, 160 k-points, spin-polarised): from 17 s (bands at 9 k-points) to 30 s (bands at 23 k-points) on 16 vCPUs (AMD EPYC), summing to 71 s.", "Our DFT code, r²SCANh single point with band energies (20 atoms, 36 k-points, bands at 2 k-points, spin-polarised): 3.6 min on 16 vCPUs (Intel Xeon).", "Together these used 15 vCPU-hours."]}}